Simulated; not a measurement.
{"property": "binding energies and charge levels of a defect pair", "host": "rutile SnO₂", "formula": "SnO2", "space_group": "P4_2/mnm", "defect": "Nb on a site of Sn next to a vacancy of Sn", "symbol": "Nb_Sn–v_Sn", "method": "The defects' values and the gaps are calculated by DFT, and not measured. The main ones are the hybrid HSE06's, with PBE0's and r²SCAN's beside them where those were obtained. The program is the DFT code (and for some runs version 0.2.0), a plane-wave PAW code, at 420 eV, with one mean-value k-point in each supercell. In every functional the cell is held at r²SCAN's lattice, and the host's sites and the distances between them are r²SCAN's. At each charge r²SCAN relaxed many starts in the small cell (sites, bonds made or broken, spins and random moves), and the best of those in the main cell. HSE06 then relaxed the best few at the charges that might be stable, with further starts where a carrier might settle on one atom. PBE0, whose gap is wider, relaxed HSE06's lowest states again. Charged cells have Kumagai and Oba's correction (Phys. Rev. B 89, 195205), by our own code, with the static permittivity. Band edges are the perfect crystal's in the same functional, a hybrid's from a coarse mesh plus r²SCAN's change to a fine one, and they aren't shifted to the measured gap. As a check of the size, r²SCAN's lowest structures were relaxed again in the large cell. There is no spin–orbit coupling, dispersion term or vibrational energy. Each run's spin is collinear and fixed. Open shells with no net spin were tried only on dangling bonds in a covalent crystal, or where some moments had turned over by themselves. Holes on separate anions were mostly tried only with parallel spins, so their net spin is undecided.", "known_error": "Against 60 measured levels of pairs, most of them in Si and none a deep one in an oxide, this method's HSE06 missed by 0.09 eV on average and by at most 0.42, so close levels or spins may be in the wrong order, and 14 of the 60 came out metastable or at or beyond a band's edge. Against 18 measured binding energies HSE06 missed by 0.21 eV on average and by at most 0.74, nearly always binding too strongly. Other functionals' values weren't checked against measurements. Levels in wide-gap oxides and nitrides are probably less sure, since they move with the share of exact exchange. The large cell moved about 95% of r²SCAN's levels and bindings by 0.09 eV or less, though it tends to move a layered host's further. Searching 61 defects again, with three times the random moves, found a lower state in HSE06 for 5 of them, by 0.2 to 0.5 eV, and at 7 of 183 stable charges.", "definitions": "The two parts are nearest neighbours of their kinds of site, and an interstitial lies beside its partner or on an atom beside it. A binding energy is the separate parts' energy less the pair's, so it's positive where they attract. At a fixed charge the parts share it in the cheapest way that their counted states allow, which may leave a hole (h⁺) or an electron (e⁻) to the crystal. At a given Fermi level each has its own stable charge, and electrons come and go at that level. A neutral defect is the lowest of its neutral state and its charged ones with their carriers given to the crystal, at the band's edge or self-trapped. Each charge has the lowest sites, shape and spin that were found for it, so a level may join states on unlike sites. Levels are thermodynamic. Stable charges, structures and unlabelled values are HSE06's. A level at or just beyond an edge is of a localised state, and may lie inside the real gap, above all where HSE06's is too narrow. Another functional's values are for the same charges, from its own valence band, and may lie outside its own gap. They're left out where no such state was obtained in it, or its lowest isn't counted. A state isn't counted if a carrier has over 30% of its weight spread on the far half of the atoms, so shallow, hydrogen-like levels are missing, and such a donor or acceptor shows as charged across the gap. Nor is one in which the host breaks down at an extreme charge, by joining its anions with more holes than the parts bring or by further atoms leaving their sites, though most that have a milder charge's shape do count, as do most pairs with v_O at +2. Such states weren't searched in full. A state's energy is its cell's less the perfect cell's, with its electrons exchanged at the valence band's top and no reservoir for its atoms. Its nearest atoms are in Å from its middle. An atom's moment is the spin in its share of the cell, which can be a neighbour's dangling bond's. A small v is a vacancy.", "notes_with_values_in_HSE06_unless_they_name_another_method": ["Some of these results are doubtful; see the notes after them."], "band_gap_eV": {"HSE06": 2.84, "PBE0": 3.55, "r2SCAN": 1.77}, "binding_energies": {"at_fixed_charge": [{"reaction": "Nb_Sn(+1) + v_Sn(0) → Nb_Sn–v_Sn(+1)", "binding_eV": {"HSE06": 1.65, "PBE0": 1.65, "r2SCAN": 1.4, "r2SCAN_in_the_large_cell": 1.43}}, {"reaction": "Nb_Sn(+1) + v_Sn(-1) → Nb_Sn–v_Sn(0)", "binding_eV": {"HSE06": 2.25, "PBE0": 2.26, "r2SCAN": 2.17, "r2SCAN_in_the_large_cell": 2.19}}, {"reaction": "Nb_Sn(+1) + v_Sn(-3) → Nb_Sn–v_Sn(-2)", "binding_eV": {"HSE06": 2.95, "PBE0": 2.95, "r2SCAN": 2.81, "r2SCAN_in_the_large_cell": 2.81}}, {"reaction": "Nb_Sn(+1) + v_Sn(-4) → Nb_Sn–v_Sn(-3)", "binding_eV": {"HSE06": 3.2, "PBE0": 3.21, "r2SCAN": 3.14, "r2SCAN_in_the_large_cell": 3.21}}], "by_fermi_level_in_HSE06": [{"fermi_level": "the valence band's top", "reaction": "Nb_Sn(+1) + v_Sn(0) → Nb_Sn–v_Sn(+1)", "doubt": "Undecided, since in HSE06 it would move by -1.4 eV with the rearranged states that aren't counted.", "binding_eV": {"HSE06": 1.65}}, {"fermi_level": "mid-gap", "reaction": "Nb_Sn(+1) + v_Sn(0) + e⁻ → Nb_Sn–v_Sn(0)", "binding_eV": {"HSE06": 1.75}}, {"fermi_level": "the conduction band's bottom", "reaction": "Nb_Sn(+1) + v_Sn(-4) → Nb_Sn–v_Sn(-3)", "binding_eV": {"HSE06": 3.2}}], "between_neutral_defects_in_HSE06": {"binding_eV": {"HSE06": 3.17}, "with_their_carriers_in_the_crystal": ["Nb_Sn(+1)"]}, "further_apart_in_r2SCAN": {"charge": -3, "about": "Some pairings beyond nearest neighbours, on the nearest pair's kinds of site, each relaxed once at its spin, with no search. A negative energy means that it's bound more strongly.", "pairings": [{"sites_apart_Å": 4.76, "energy_above_the_nearest_pair_eV": {"r2SCAN": 2.02}}, {"sites_apart_Å": 4.76, "energy_above_the_nearest_pair_eV": {"r2SCAN": 2.04}}]}}, "stable_charges_in_HSE06": [1, 0, -2, -3], "charge_transition_levels": [{"transition": "(+1/0)", "above_valence_band_eV": {"HSE06": 1.32, "PBE0": 1.71, "r2SCAN": 0.33, "r2SCAN_in_the_large_cell": 0.29}, "below_conduction_band_in_HSE06_eV": 1.52}, {"transition": "(0/-2)", "above_valence_band_eV": {"HSE06": 1.91, "PBE0": 2.3, "r2SCAN": 0.92, "r2SCAN_in_the_large_cell": 0.93}, "below_conduction_band_in_HSE06_eV": 0.93}, {"transition": "(-2/-3)", "above_valence_band_eV": {"HSE06": 2.2, "PBE0": 2.59, "r2SCAN": 1.35, "r2SCAN_in_the_large_cell": 1.27}, "below_conduction_band_in_HSE06_eV": 0.64}], "levels_of_metastable_charges_between": [{"transition": "(0/-1)", "above_valence_band_eV": {"HSE06": 2.17, "r2SCAN": 0.99}, "below_conduction_band_in_HSE06_eV": 0.67}, {"transition": "(-1/-2)", "above_valence_band_eV": {"HSE06": 1.66, "r2SCAN": 0.85}, "below_conduction_band_in_HSE06_eV": 1.18}], "parts_alone": {"Nb_Sn": {"stable_charges_in_HSE06": [1], "charge_transition_levels": []}, "v_Sn": {"stable_charges_in_HSE06": [0, -1, -3, -4], "charge_transition_levels": [{"transition": "(0/-1)", "above_valence_band_eV": {"HSE06": 1.92, "PBE0": 2.31, "r2SCAN": 1.1, "r2SCAN_in_the_large_cell": 1.05}, "below_conduction_band_in_HSE06_eV": 0.92}, {"transition": "(-1/-3)", "above_valence_band_eV": {"HSE06": 2.26, "PBE0": 2.65, "r2SCAN": 1.24, "r2SCAN_in_the_large_cell": 1.24}, "below_conduction_band_in_HSE06_eV": 0.58}, {"transition": "(-3/-4)", "above_valence_band_eV": {"HSE06": 2.45, "PBE0": 2.85, "r2SCAN": 1.67, "r2SCAN_in_the_large_cell": 1.66}, "below_conduction_band_in_HSE06_eV": 0.39}], "levels_of_metastable_charges_between": [{"transition": "(-1/-2)", "above_valence_band_eV": {"HSE06": 2.32, "PBE0": 2.7, "r2SCAN": 1.22, "r2SCAN_in_the_large_cell": 1.21}, "below_conduction_band_in_HSE06_eV": 0.52}, {"transition": "(-2/-3)", "above_valence_band_eV": {"HSE06": 2.21, "PBE0": 2.6, "r2SCAN": 1.27, "r2SCAN_in_the_large_cell": 1.27}, "below_conduction_band_in_HSE06_eV": 0.63}]}}, "states": [{"method": "HSE06", "charge": 2, "stable_for_fermi_levels_eV": null, "net_spin_μB": 5, "structure": "One Nb lies on a 6-fold site of Sn, with 6 O at 1.78 to 2.15 Å. A 6-fold site of Sn is empty, 3.16 Å from the Nb. Its largest moments, in μB, are 0.96 on O, 0.96 on O, 0.94 on O, 0.94 on O and 0.88 on O.", "energy_eV": {"HSE06": 7507.95}, "of_which_Kumagai_Oba_correction_eV": -0.002}, {"method": "HSE06", "charge": 1, "stable_for_fermi_levels_eV": [0.0, 1.32], "net_spin_μB": 0, "structure": "One O lies between the sites, with 2 O at 1.43 Å. One Nb lies on a 6-fold site of Sn, with 6 O at 1.81 to 2.16 Å. A 6-fold site of Sn is empty, 1.10 Å from the O and 2.99 Å from the Nb. A 3-fold site of O is empty, 1.67 Å from the O and 3.65 Å from the Nb. The two empty sites are 2.06 Å apart. Those two atoms are 3.94 Å apart.", "energy_eV": {"HSE06": 7507.076}, "of_which_Kumagai_Oba_correction_eV": -0.141, "nearest_atoms": ["O -0.02 -0.02 1.42", "Nb -0.49 -0.49 -2.46", "O -1.17 0.39 2.16", "O 0.39 -1.17 2.16", "O -1.42 0.54 -1.31", "O 0.55 -1.42 -1.31", "O -1.91 -1.93 -2.66", "O 1.00 0.99 -2.65", "O -2.00 -1.98 0.53", "O 0.45 -1.38 -4.20", "O -1.39 0.44 -4.20", "Sn 1.95 1.95 2.28", "Sn 2.00 2.02 -1.22", "O 2.69 2.70 0.54", "Sn -0.50 -0.49 3.91", "O 0.99 0.99 3.81", "O 3.28 0.43 2.11", "O 0.43 3.28 2.12", "O 3.30 0.45 -1.06", "O 0.44 3.30 -1.06"], "next_state_found": {"method": "HSE06", "higher_by_eV": {"HSE06": 0.1}, "net_spin_μB": 2, "structure": "One O lies between the sites, with 1 O at 1.29 Å and 1 Sn at 2.43 Å. One Nb lies on a 6-fold site of Sn, with 6 O at 1.81 to 2.16 Å. A 6-fold site of Sn is empty, 1.70 Å from the O and 3.03 Å from the Nb. A 3-fold site of O is empty, 1.32 Å from the O and 3.68 Å from the Nb. The two empty sites are 2.06 Å apart. Those two atoms are 4.08 Å apart. Its largest moments, in μB, are 0.95 on O, 0.60 on O and 0.35 on O."}}, {"method": "HSE06", "charge": 0, "stable_for_fermi_levels_eV": [1.32, 1.91], "net_spin_μB": 1, "structure": "One O lies between the sites, with 1 O at 1.29 Å and 1 Sn at 2.41 Å. One Nb lies on a 6-fold site of Sn, with 6 O at 1.80 to 2.16 Å. A 6-fold site of Sn is empty, 1.71 Å from the O and 3.02 Å from the Nb. A 3-fold site of O is empty, 1.31 Å from the O and 3.68 Å from the Nb. The two empty sites are 2.06 Å apart. Those two atoms are 4.07 Å apart. Its largest moments, in μB, are 0.59 on O and 0.36 on O.", "energy_eV": {"HSE06": 7508.401}, "of_which_Kumagai_Oba_correction_eV": 0, "nearest_atoms": ["O 0.76 -0.08 1.31", "Nb -0.75 -0.48 -2.45", "O 0.44 -1.04 2.12", "O -1.68 0.55 -1.29", "O 0.29 -1.42 -1.30", "O -2.17 -1.91 -2.63", "O 0.74 1.01 -2.62", "O -2.22 -1.98 0.56", "O -1.64 0.45 -4.18", "O 0.18 -1.36 -4.19", "Sn 1.65 1.92 2.31", "O -1.69 0.55 2.31", "Sn 1.75 2.02 -1.17", "O 2.43 2.70 0.59", "O 3.11 0.50 2.19", "O 2.63 -1.94 0.55", "O 0.73 1.02 3.86", "O 0.19 3.32 -1.02", "O 0.17 3.31 2.17", "O 3.04 0.46 -1.02"], "next_state_found": {"method": "HSE06", "higher_by_eV": {"HSE06": 0.23}, "net_spin_μB": 1, "structure": "One Nb lies on a 6-fold site of Sn, with 6 O at 1.80 to 2.16 Å. One O lies 0.88 Å from a 3-fold site of O, with 1 O at 1.28 Å and 1 Sn at 2.12 Å. A 3-fold site of O is empty, 4.82 Å from the Nb and 2.11 Å from the O. A 6-fold site of Sn is empty, 3.04 Å from the Nb and 1.83 Å from the O. The two empty sites are 2.07 Å apart. Those two atoms are 4.10 Å apart. Of the host's other atoms, these have drawn apart: Sn–O from 2.07 to 2.90 Å. Its largest moments, in μB, are 0.48 on O and 0.48 on O."}}, {"method": "HSE06", "charge": -1, "stable_for_fermi_levels_eV": null, "net_spin_μB": 2, "structure": "One Nb lies on a 6-fold site of Sn, with 6 O at 1.80 to 2.16 Å. A 6-fold site of Sn is empty, 3.02 Å from the Nb. Its largest moments, in μB, are 0.94 on O and 0.92 on O.", "energy_eV": {"HSE06": 7510.573}, "of_which_Kumagai_Oba_correction_eV": 0.444}, {"method": "HSE06", "charge": -2, "stable_for_fermi_levels_eV": [1.91, 2.2], "net_spin_μB": 1, "structure": "One Nb lies on a 6-fold site of Sn, with 6 O at 1.80 to 2.17 Å. A 6-fold site of Sn is empty, 3.02 Å from the Nb. Its largest moments, in μB, are 0.91 on O.", "energy_eV": {"HSE06": 7512.229}, "of_which_Kumagai_Oba_correction_eV": 1.177, "nearest_atoms": ["Nb 0.00 0.00 1.51", "O -0.98 0.99 0.37", "O 0.99 -0.99 0.37", "O -1.45 -1.44 1.69", "O 1.45 1.43 1.69", "O 1.54 1.48 -1.51", "O -1.50 -1.52 -1.49", "O -0.91 0.91 3.25", "O 0.91 -0.91 3.26", "O -0.96 0.99 -3.24", "O 0.84 -1.15 -3.30"], "next_state_found": {"method": "HSE06", "higher_by_eV": {"HSE06": 0.27}, "net_spin_μB": 1, "structure": "One Nb lies on a 6-fold site of Sn, with 6 O at 1.81 to 2.16 Å. A 6-fold site of Sn is empty, 3.05 Å from the Nb. Its largest moments, in μB, are 0.93 on O."}}, {"method": "HSE06", "charge": -3, "stable_for_fermi_levels_eV": [2.2, 2.84], "net_spin_μB": 0, "structure": "One Nb lies on a 6-fold site of Sn, with 6 O at 1.80 to 2.16 Å. A 6-fold site of Sn is empty, 3.04 Å from the Nb.", "energy_eV": {"HSE06": 7514.427}, "of_which_Kumagai_Oba_correction_eV": 2.256, "nearest_atoms": ["Nb 0.00 0.00 -1.52", "O 0.98 -0.99 -0.38", "O -0.98 0.99 -0.38", "O -1.45 -1.44 -1.69", "O 1.45 1.44 -1.69", "O -1.52 -1.51 1.49", "O 1.52 1.51 1.49", "O 0.91 -0.91 -3.26", "O -0.91 0.91 -3.26", "O -0.98 0.99 3.26", "O 0.98 -0.99 3.26"]}], "search": {"charges_tried": [-5, -4, -3, -2, -1, 0, 1, 2, 3], "r2SCAN_relaxations_in_the_small_cell": 519, "r2SCAN_relaxations_in_the_main_cell": 45, "HSE06_relaxations": 28}, "host_crystal": {"lattice": "relaxed in r²SCAN", "primitive_cell_Å": ["0.0000 0.0000 3.2003", "4.7600 0.0000 0.0000", "0.0000 4.7600 0.0000"], "atoms_Å": ["Sn 0.0000 0.0000 0.0000", "Sn 2.3800 2.3800 1.6002", "O 1.4560 1.4560 0.0000", "O 3.3040 3.3040 0.0000", "O 0.9240 3.8361 1.6002", "O 3.8361 0.9240 1.6002"], "static_permittivity_in_r2SCAN_xx_yy_zz": [11.9, 11.9, 9.6], "supercells": {"small": {"atoms": 72, "nearest_image_Å": 9.6}, "main": {"atoms": 120, "nearest_image_Å": 12.4, "matrix": [[-2, 2, -1], [2, -1, -2], [-2, -2, 1]], "k_point": [0.188, -0.23, 0.25]}, "large": {"atoms": 288, "nearest_image_Å": 16.5}}}, "notes_on_the_results": {"notes_with_values_in_HSE06_unless_they_name_another_method": ["Nb_Sn–v_Sn(+1) is metastable: in r²SCAN the same atoms are 0.27 eV lower as another defect, which isn't counted and wasn't itself searched. There: One O lies 0.80 Å from a 6-fold site of Sn, with 2 O at 1.43 to 1.47 Å. One Nb lies on a 6-fold site of Sn, with 6 O at 1.81 to 2.17 Å. A 3-fold site of O is empty, 1.86 Å from the O and 4.77 Å from the Nb. Those two atoms are 3.60 Å apart.", "Nb_Sn–v_Sn(+1) has another spin within 0.1 eV, so its spin is undecided.", "Nb_Sn–v_Sn(+1) has more of the host's atoms off their sites than at -3, so its further carriers may be held by the rearranged host as much as by the defect.", "Nb_Sn–v_Sn(0) has more of the host's atoms off their sites than at -3, so its further carriers may be held by the rearranged host as much as by the defect.", "In r²SCAN, at some Fermi levels, the atoms of Nb_Sn–v_Sn are lower as another defect of charge +2, which isn't counted. There: One O lies 0.81 Å from a 6-fold site of Sn, with 2 O at 1.35 to 1.41 Å. One Nb lies on a 6-fold site of Sn, with 6 O at 1.83 to 2.16 Å. A 3-fold site of O is empty, 2.67 Å from the O and 3.67 Å from the Nb. Those two atoms are 3.53 Å apart. Its largest moments, in μB, are 0.40 on O, 0.24 on O and 0.21 on O.", "Nb_Sn–v_Sn(+2) has a state in which atoms of the host have joined or left their sites to take the further holes, which isn't counted. It would lie under the less positive charges for a Fermi level below 1.06 eV.", "Nb_Sn–v_Sn(+3) has a state in which atoms of the host have joined or left their sites to take the further holes, which isn't counted. It would lie under the less positive charges for a Fermi level below 0.62 eV.", "v_Sn(0) is metastable: in r²SCAN the same atoms are 0.17 eV lower as another defect, which isn't counted and wasn't itself searched. There: One O lies 0.90 Å from a 6-fold site of Sn, with 2 O at 1.40 to 1.51 Å. A 3-fold site of O is empty, 2.01 Å from the O.", "v_Sn(0) has another spin within 0.1 eV, so its spin is undecided.", "v_Sn(0) has more of the host's atoms off their sites than at -4, so its further carriers may be held by the rearranged host as much as by the defect.", "v_Sn(-1) has more of the host's atoms off their sites than at -4, so its further carriers may be held by the rearranged host as much as by the defect.", "v_Sn(-4) has a charge correction of 3.7 eV, so its energy is less sure.", "In r²SCAN, at some Fermi levels, the atoms of v_Sn are lower as another defect of charge +1, which isn't counted. There: One O lies 0.80 Å from a 6-fold site of Sn, with 2 O at 1.38 to 1.40 Å. A 3-fold site of O is empty, 2.23 Å from the O. Its largest moments, in μB, are 0.35 on O, 0.34 on O and 0.16 on O.", "v_Sn(+1) has a state in which atoms of the host have joined or left their sites to take the further holes, which isn't counted. It would lie under the less positive charges for a Fermi level below 1.63 eV.", "v_Sn(+2) has a state in which atoms of the host have joined or left their sites to take the further holes, which isn't counted. It would lie under the less positive charges for a Fermi level below 1.31 eV."]}, "run_times": ["search of many r²SCAN relaxations, four at a time, in the small cell, 15 runs (71 to 72 atoms): 310 to 2,942 s each on 16 vCPUs (AMD EPYC).", "r²SCAN relaxation, in the main cell, 48 runs: 39 to 387 s each on 8 vCPUs (AMD EPYC, Intel Xeon).", "HSE06 band edges, in the primitive cell (6 atoms): 9 s on 32 vCPUs (AMD EPYC).", "r²SCAN band edges, in the primitive cell, 2 runs (6 atoms): 8 s each on 32 vCPUs (AMD EPYC).", "HSE06 relaxation, in the main cell, 29 runs: 6 to 23 s each on one H100.", "HSE06 relaxation, in the main cell, which ended unfinished, 2 runs: 29 s each on one H100.", "r²SCAN relaxation, in the large cell, 5 runs: 4 to 12 s each on one H100.", "PBE0 relaxation, in the main cell, 5 runs: 5 to 9 s each on one H100.", "PBE0 band edges, in the primitive cell (6 atoms): 8 s on 32 vCPUs (AMD EPYC)."]}